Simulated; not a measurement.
{"formula": "Ca3Pt2P3", "space_group": "Cmcm", "property": "relaxed structure and formation energy", "method": {"name": "r²SCAN", "program": "our DFT code", "known_error": "On compounds other than oxides and halides in our tests, it missed measured formation enthalpies by 0.06 eV per atom and volumes by 1.6% on average. Its competing phases and elements may have used any of our builds. Put on one zero, their energies agreed within 0.13 meV per atom in nine of ten, but about one magnetic run in fifty ended in another state."}, "notes": ["A learned potential took the relaxation's first steps, and DFT finished it. No distortion of lower symmetry was looked for, except any that an order of spins or orbitals brings, so the crystal may be unstable against one.", "The values with spin–orbit coupling rest on a further run, with no atom moved. All the others leave it out. In our tests on six compounds, our DFT code and VASP differed by 0.01 eV per atom on average in the coupling's effect on the formation energy.", "The hull is built from a list of measured and predicted phases of these elements, in the same method. Most of those were relaxed by a learned potential and then loosely by DFT, which in a few left the potential's cell as it was.", "In our tests the cohesive energies of 22 transition metals missed by 0.4 eV per atom on average, and a compound carries its elements' errors in proportion.", "The states at the Fermi level are averaged over about 0.1 eV.", "A label such as Ca1 counts that element's sites, in the structure's order.", "The formation energy is relative to fcc Ca, fcc Pt and black P (measured enthalpies usually start from red P or else from white P, which lies higher).", "Our list of phases has no other structure of this formula, so none was compared."], "structure": {"cell": {"a": 4.14, "b": 10.553, "c": 14.848}, "sites": [["Ca", "4c", 0, 0.0606, 0.25], ["Ca", "8f", 0, 0.3501, 0.0957], ["Pt", "8f", 0, 0.3641, 0.6161], ["P", "4c", 0, 0.7699, 0.25], ["P", "8f", 0, 0.0737, 0.054]], "relaxed_in": "r²SCAN", "before_relaxation": {"source": "a calculated one from the Alexandria database", "space_group": "Cmcm", "cell": {"a": 4.157, "b": 10.606, "c": 14.947}, "sites": [["Ca", "4c", 0, 0.0586, 0.25], ["Ca", "8f", 0, 0.3499, 0.0948], ["Pt", "8f", 0, 0.3635, 0.6169], ["P", "4c", 0, 0.7699, 0.25], ["P", "8f", 0, 0.0736, 0.0539]]}}, "values": {"formation_energy_eV_per_atom": -1.239, "energy_above_hull_meV_per_atom": 49, "cohesive_energy_eV_per_atom": 4.71, "band_gap_eV": 0.0, "states_at_fermi_level_per_eV_per_atom": 0.25, "unenhanced_sommerfeld_coefficient_mJ_per_K2_per_mol_of_atoms": 0.6, "density_g_per_cm3": 6.18, "volume_Å3_per_atom": 20.27, "magnetic_order": "none", "formation_energy_with_spin_orbit_eV_per_atom": -1.224, "band_gap_with_spin_orbit_eV": 0.0, "states_at_fermi_level_with_spin_orbit_per_eV_per_atom": 0.25, "dimensions_of_bonding": 3, "is_polar": false, "nearest_neighbours_Å": {"P–P": 2.23, "Pt–P": 2.36, "Ca–P": 2.91}, "neighbours": {"Ca1": "5 P (2 at 2.91, 2 at 3.03 and 1 at 3.07 Å) and 4 Pt at 2.98 Å", "Ca2": "7 P (1 at 2.98, 2 at 3.14 and 4 at 3.20 Å) and 4 Pt (1 at 3.03, 2 at 3.08 and 1 at 3.15 Å)", "Pt": "3 P (2 at 2.36 and 1 at 2.44 Å) and 6 Ca at 2.98 to 3.15 Å [PtP₃ trigonal plane]", "P1": "2 Pt at 2.44 Å (109° apart) and 7 Ca (2 at 3.03, 1 at 3.07 and 4 at 3.20 Å)", "P2": "1 P at 2.23 Å, 2 Pt at 2.36 Å and 6 Ca at 2.91 to 3.20 Å"}, "shortest_distances_of_other_pairs_Å": {"Ca–Ca": 3.8, "Pt–Pt": 3.98}, "lowest_mixture_of_other_formulas": [{"formula": "CaPtP", "space_group": "Pmc2_1", "share_of_atoms": 0.75, "formation_energy_eV_per_atom": -1.29, "structure_is_from": "the Materials Project"}, {"formula": "CaP", "space_group": "P-62m", "share_of_atoms": 0.25, "formation_energy_eV_per_atom": -1.283, "structure_is_from": "the Materials Project"}], "energy_above_that_mixture_meV_per_atom": 49}, "notes_on_the_results": {"notes": ["Through its 5 P, Ca1 shares faces with 2 Ca, edges with 4 Ca and 4 Pt, and corners with 14 Ca (Ca–P–Ca 86 to 137°) and 2 Pt. Through its 7 P, Ca2 shares faces with 4 Ca, edges with 7 Ca and 4 Pt, and corners with 10 Ca and 6 Pt. Through its 3 P, Pt shares edges with 6 Ca, and corners with 7 Ca and 3 Pt (Pt–P–Pt 109 to 123°).", "The relaxed crystal is itself among the listed phases, one from Alexandria.", "No moments survive from a start with parallel spins."]}, "run_times": {"relaxation_and_ground_state": ["The learned potential PET-MAD, first guess at the structure, which DFT may not use (16 atoms): 9 s on 4 vCPUs (AMD EPYC).", "Our DFT code, r²SCAN single point, 2 runs (16 atoms): 17 s (120 k-points, light settings) and 26 s (40 k-points, spin-polarised) on 4 vCPUs.", "Our DFT code, r²SCAN single point, 2 runs (16 atoms): 11 s (120 k-points, spin-polarised, light settings) and 14 s (288 k-points) on 16 vCPUs (AMD EPYC).", "Our DFT code, r²SCAN relaxation, 2 runs (16 atoms, 7 steps): 20 s (120 k-points) and 29 s (288 k-points) on 16 vCPUs (AMD EPYC).", "Our DFT code, r²SCAN single point with band energies (16 atoms, 160 k-points, bands at 147 k-points): 22 s on 16 vCPUs (AMD EPYC).", "Our DFT code, r²SCAN single point with density of states (16 atoms, 54 k-points, 432-point k-mesh for the density of states): 16 s on 16 vCPUs (Intel Xeon).", "Our DFT code, r²SCAN+SOC single point with density of states (16 atoms, 54 k-points, 432-point k-mesh for the density of states): 44 s on 16 vCPUs (Intel Xeon).", "Together these used 45 vCPU-minutes."]}}